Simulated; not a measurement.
{"material": "amorphous SiO₂/largely crystalline HfO₂ with an oxide layer of 75% Tb and 25% Mg", "family": "dipole layers between amorphous silica and largely crystalline hafnia", "design": {"dopant": "Tb", "codopant": "Mg", "share": 25}, "added_cations_1e14_per_cm2": {"Mg": 1.81, "Tb": 5.44}, "method": "Learned potentials made this structure. NEP89 quenched the two films, and PET-MAD relaxed them, and then, with every mass set to 25 u, melted the middle of the stack at 5000 K, held it at 3200 K for 4.5 ps, cooled it to 1400 K in 9 ps and then to 100 K, and relaxed it. r²SCAN in our DFT code at 500 eV (PAW, Γ point, dipole correction) then relaxed it for up to 12 steps, towards 0.12 eV/Å. Atoms tagged 0 stayed where the potentials put them, and those tagged 2 moved as one body. The undoped stacks' and crystalline oxides' values were calculated beforehand in our DFT code, with the same PAW files. A threshold shift is the vacuum step of a blank, which is the same stack with a layer of HfO₂, less this stack's. The learned potential is poor for open 4f shells, so it melted Y in place of Tb, and only the DFT relaxation tells the two apart. There Tb is trivalent, with its 4f electrons held in the core, so their levels are left out of the gap.", "check_against_measurements": "This method missed its check: for six elements, differences between mean shifts were 0.32 V off, where 0.25 was allowed and predicting no change gives 0.44. That supports a large change's direction, and not its size. The other quantities are unchecked. No measured shift was compared for Tb.", "limits": "There is no silicon channel, gate metal or fixed charge, and the layer was put at the interface by hand. The potentials have no explicit long-range electrostatics. PET-MAD's energies favour large dipoles more than r²SCAN's do, so it probably exaggerates differences between layers. The slab's free faces can set its gap. The melt's height is fixed by an assumed volume for each oxide, which the added thickness mostly repeats.", "note": "This is one small glass. Its step scatters from glass to glass by 0.6 to 1.2 V, depending on the layer, so only the mean of many is a prediction. A state's shares are as our DFT code divides it among the atoms, and another division would give other shares.", "caution": "Some of these results are doubtful; see the notes after them.", "zero_of_the_shifts": "The blank only adds HfO₂ to HfO₂, which should shift nothing, yet its vacuum step lies 0.26 ± 0.05 V from that of the stack with no layer, for an unknown cause. So the zero of these shifts is unsure by about that much, and those from the blank were mostly more negative than the measured ones.", "threshold_shift_of_all_cells_V": {"mean": -0.389, "standard_error": 0.071, "cells": 128, "mean_from_the_stack_with_no_layer": -0.124}, "r2SCAN": {"vacuum_step_hafnia_less_silica_eV": -0.328, "slab_gap_eV": 4.155, "highest_filled_state_shares": {"O": 0.94, "Si": 0.0, "Hf": 0.05, "Mg": 0.0, "Tb": 0.0}, "lowest_empty_state_shares": {"O": 0.38, "Si": 0.0, "Hf": 0.62, "Mg": 0.0, "Tb": 0.0}, "threshold_shift_V": -0.126, "largest_force_left_eV_per_angstrom": 0.096, "dopants": {"Mg": {"effective_coordination_number": 4.07, "oxygen_bond_angstrom": 1.989, "share_of_its_oxygens_on_Si": 0.56, "share_of_its_oxygens_on_Hf": 0.44}, "Tb": {"effective_coordination_number": 5.79, "oxygen_bond_angstrom": 2.317, "share_of_its_oxygens_on_Si": 0.62, "share_of_its_oxygens_on_Hf": 0.55}}, "Si_O_Si_bridges": 39, "oxygens_on_one_Si": 19, "O_O_bonds": 0}, "structure_from_the_learned_potentials": {"cell_angstrom": [10.5, 10.5, 29.0], "elements": "O O Si Si Si O O O Si O O Si O O Si O Si O Si Si O O O O O Si O Si O O O O Si O Si Si O O Si O O O O Si O O O O O O Si O O Si O O O O O O Si O Si O Si Si O O O Si Si O O O O O O O Hf O O Hf O Hf O Hf Hf O Hf O Hf Hf O O Hf O O O Hf O O O O O O Hf O O Hf O O Hf O O Hf O Hf O Hf O Hf Hf Hf O Hf O Hf O O O Hf O O O O O O O O O Hf O O Hf O Mg O O O Tb O Tb Tb Mg Tb Tb O O O Tb O O O", "tags": "1110001110011001101110100001111000000010001001111010111100111110101110002211112111212211122112112221222112211121111121111221221112121211221111121111111111111111111", "positions_angstrom": [[2.807, 10.059, 9.915], [0.073, 0.781, 9.957], [4.168, 8.015, 14.82], [5.177, 0.056, 6.889], [10.236, 8.836, 7.275], [8.065, 0.122, 8.588], [3.152, 1.026, 12.835], [4.593, 1.31, 10.521], [8.886, 2.564, 13.015], [1.141, 4.42, 7.668], [4.697, 5.555, 5.708], [2.556, 10.208, 13.634], [1.197, 5.581, 12.575], [2.021, 5.082, 5.304], [1.091, 3.98, 6.102], [3.942, 6.973, 11.881], [9.522, 9.908, 16.653], [6.965, 6.523, 6.852], [9.285, 10.282, 9.612], [4.885, 5.0, 9.5], [1.295, 6.289, 9.61], [5.476, 10.496, 8.452], [8.227, 6.995, 9.289], [4.266, 1.364, 6.49], [8.49, 2.088, 6.859], [3.159, 6.142, 5.834], [2.283, 10.496, 5.518], [4.504, 10.359, 9.826], [3.907, 9.276, 13.82], [2.245, 0.374, 15.062], [5.18, 6.589, 9.691], [9.384, 10.019, 6.479], [2.674, 8.983, 6.032], [4.204, 9.258, 6.609], [2.622, 1.268, 6.502], [8.585, 3.684, 6.515], [8.774, 4.814, 7.696], [2.877, 6.382, 7.421], [1.742, 0.837, 9.64], [6.706, 0.15, 6.282], [2.934, 7.616, 5.15], [1.292, 8.655, 6.864], [1.407, 9.332, 12.842], [8.154, 0.487, 7.01], [1.854, 2.555, 5.924], [8.434, 9.491, 10.77], [3.282, 4.67, 9.338], [3.304, 3.664, 12.045], [9.767, 7.649, 11.537], [9.471, 7.399, 7.082], [3.789, 2.1, 11.757], [7.084, 4.106, 5.924], [6.885, 7.397, 11.542], [10.356, 5.044, 13.393], [5.086, 9.082, 10.632], [2.818, 7.071, 14.842], [10.009, 3.853, 5.669], [5.543, 4.683, 8.072], [6.083, 1.775, 15.67], [5.29, 7.003, 14.236], [8.345, 7.775, 10.736], [6.13, 4.702, 13.298], [5.238, 7.512, 11.023], [2.164, 1.002, 8.062], [6.234, 3.57, 12.102], [2.068, 5.464, 8.484], [2.175, 5.265, 16.917], [2.151, 2.051, 10.628], [5.664, 4.178, 10.679], [8.352, 6.4, 7.714], [6.032, 5.204, 6.598], [10.206, 9.215, 8.855], [9.43, 3.244, 22.205], [1.924, 10.104, 21.586], [9.827, 1.636, 20.068], [7.215, 0.845, 18.713], [10.414, 9.129, 15.561], [7.706, 4.305, 20.114], [3.367, 8.504, 22.035], [4.691, 6.638, 18.325], [7.46, 6.72, 21.376], [1.344, 3.729, 16.15], [10.008, 8.588, 23.85], [5.902, 3.585, 20.799], [1.955, 1.509, 23.511], [3.136, 1.468, 21.848], [6.934, 3.666, 15.667], [5.057, 5.6, 20.945], [7.314, 6.579, 14.035], [4.184, 3.286, 22.001], [8.741, 1.325, 22.001], [0.701, 10.42, 19.859], [2.463, 10.268, 18.757], [6.865, 4.66, 22.746], [6.114, 10.329, 20.829], [10.294, 3.503, 12.71], [9.821, 6.938, 21.964], [7.267, 7.651, 23.776], [5.992, 6.524, 22.825], [10.284, 0.102, 17.98], [9.935, 10.079, 21.71], [1.559, 3.46, 21.712], [2.036, 8.556, 23.665], [6.934, 1.901, 21.308], [0.021, 3.322, 17.908], [0.681, 6.83, 23.425], [1.778, 6.72, 21.726], [0.136, 8.504, 19.71], [6.046, 7.259, 19.82], [4.843, 3.489, 18.982], [1.947, 4.935, 23.734], [3.631, 1.521, 18.619], [2.617, 3.533, 14.685], [4.403, 0.391, 17.236], [8.834, 1.737, 18.169], [8.339, 8.966, 17.215], [8.774, 5.148, 21.966], [10.24, 6.435, 17.981], [0.913, 3.538, 19.759], [8.97, 5.77, 13.174], [1.321, 6.91, 19.52], [3.078, 5.08, 22.026], [0.567, 3.292, 23.406], [2.816, 2.762, 17.249], [8.437, 8.447, 22.371], [9.95, 1.327, 23.693], [3.716, 8.79, 18.086], [2.356, 4.956, 19.675], [4.681, 1.271, 20.266], [7.434, 10.241, 22.369], [4.042, 4.861, 17.738], [9.971, 5.118, 23.746], [5.444, 9.143, 19.087], [5.451, 8.296, 21.588], [10.118, 5.046, 20.151], [3.07, 8.02, 20.077], [3.996, 6.671, 23.086], [4.362, 10.428, 22.273], [5.26, 2.372, 12.642], [7.99, 8.399, 14.135], [8.736, 5.091, 18.49], [7.57, 6.633, 18.657], [2.033, 1.801, 20.0], [0.742, 10.177, 23.299], [4.663, 8.576, 16.259], [1.476, 3.728, 11.485], [7.657, 8.91, 20.29], [8.696, 0.796, 16.297], [7.581, 5.614, 15.71], [3.928, 1.817, 15.239], [9.283, 1.031, 12.934], [3.818, 5.25, 13.633], [9.6, 9.466, 13.258], [8.831, 8.16, 18.894], [1.554, 7.437, 11.402], [6.512, 10.354, 16.828], [2.046, 7.698, 17.781], [7.927, 3.47, 17.448], [4.968, 4.352, 16.052], [0.898, 7.08, 16.089], [0.245, 5.078, 14.999], [7.757, 3.03, 11.911], [8.408, 3.1, 14.451]]}, "structure_after_r2SCAN": {"cell_angstrom": [10.5, 10.5, 29.0], "elements": "O O Si Si Si O O O Si O O Si O O Si O Si O Si Si O O O O O Si O Si O O O O Si O Si Si O O Si O O O O Si O O O O O O Si O O Si O O O O O O Si O Si O Si Si O O O Si Si O O O O O O O Hf O O Hf O Hf O Hf Hf O Hf O Hf Hf O O Hf O O O Hf O O O O O O Hf O O Hf O O Hf O O Hf O Hf O Hf O Hf Hf Hf O Hf O Hf O O O Hf O O O O O O O O O Hf O O Hf O Mg O O O Tb O Tb Tb Mg Tb Tb O O O Tb O O O", "tags": "1110001110011001101110100001111000000010001001111010111100111110101110002211112111212211122112112221222112211121111121111221221112121211221111121111111111111111111", "positions_angstrom": [[2.802, 10.043, 9.899], [0.064, 0.773, 9.942], [4.118, 7.985, 14.518], [5.177, 0.056, 6.889], [10.236, 8.836, 7.275], [8.065, 0.122, 8.588], [3.085, 1.026, 12.714], [4.57, 1.332, 10.443], [8.822, 2.51, 12.814], [1.141, 4.42, 7.668], [4.697, 5.555, 5.708], [2.517, 10.153, 13.433], [1.077, 5.536, 12.42], [2.021, 5.082, 5.304], [1.091, 3.98, 6.102], [3.921, 6.931, 11.758], [9.469, 9.88, 16.363], [6.965, 6.523, 6.852], [9.276, 10.273, 9.611], [4.866, 5.045, 9.473], [1.253, 6.313, 9.543], [5.476, 10.496, 8.452], [8.209, 6.972, 9.271], [4.266, 1.364, 6.49], [8.49, 2.088, 6.859], [3.159, 6.142, 5.834], [2.283, 10.496, 5.518], [4.495, 10.358, 9.805], [3.882, 9.224, 13.487], [2.24, 0.205, 14.903], [5.173, 6.638, 9.591], [9.384, 10.019, 6.479], [2.674, 8.983, 6.032], [4.204, 9.258, 6.609], [2.622, 1.268, 6.502], [8.585, 3.684, 6.515], [8.774, 4.814, 7.696], [2.877, 6.382, 7.421], [1.726, 0.808, 9.62], [6.706, 0.15, 6.282], [2.934, 7.616, 5.15], [1.292, 8.655, 6.864], [1.345, 9.336, 12.639], [8.154, 0.487, 7.01], [1.854, 2.555, 5.924], [8.404, 9.459, 10.738], [3.273, 4.686, 9.322], [3.273, 3.689, 11.904], [9.739, 7.631, 11.504], [9.471, 7.399, 7.082], [3.713, 2.116, 11.638], [7.084, 4.106, 5.924], [6.851, 7.376, 11.487], [10.213, 5.011, 13.182], [5.094, 9.097, 10.614], [2.754, 7.067, 14.523], [10.009, 3.853, 5.669], [5.543, 4.683, 8.072], [6.023, 1.733, 15.409], [5.259, 6.939, 14.043], [8.321, 7.74, 10.712], [6.159, 4.588, 13.292], [5.22, 7.515, 10.955], [2.164, 1.002, 8.062], [6.185, 3.533, 12.026], [2.068, 5.464, 8.484], [2.089, 5.237, 16.514], [2.138, 2.045, 10.576], [5.63, 4.253, 10.668], [8.352, 6.4, 7.714], [6.032, 5.204, 6.598], [10.206, 9.215, 8.855], [9.379, 3.213, 21.839], [1.873, 10.074, 21.22], [9.77, 1.626, 19.716], [7.139, 0.767, 18.426], [10.37, 9.121, 15.267], [7.643, 4.268, 19.727], [3.316, 8.474, 21.669], [4.611, 6.576, 17.968], [7.404, 6.688, 21.012], [1.192, 3.677, 15.873], [9.958, 8.558, 23.484], [5.849, 3.542, 20.437], [1.904, 1.479, 23.145], [3.085, 1.437, 21.482], [6.803, 3.599, 15.363], [4.993, 5.565, 20.583], [7.273, 6.56, 13.968], [4.133, 3.256, 21.635], [8.69, 1.295, 21.634], [0.641, 10.395, 19.512], [2.398, 10.239, 18.429], [6.814, 4.63, 22.379], [6.081, 10.298, 20.452], [10.185, 3.478, 12.492], [9.77, 6.908, 21.598], [7.216, 7.62, 23.41], [5.941, 6.494, 22.458], [10.246, 0.103, 17.643], [9.884, 10.049, 21.344], [1.508, 3.43, 21.345], [1.985, 8.525, 23.299], [6.886, 1.881, 20.961], [-0.127, 3.299, 17.572], [0.63, 6.8, 23.059], [1.727, 6.689, 21.36], [0.097, 8.48, 19.364], [5.964, 7.215, 19.46], [4.768, 3.451, 18.622], [1.896, 4.905, 23.368], [3.561, 1.514, 18.297], [2.393, 3.395, 14.382], [4.334, 0.388, 16.925], [8.723, 1.697, 17.84], [8.322, 8.915, 16.938], [8.723, 5.117, 21.6], [10.158, 6.418, 17.653], [0.789, 3.491, 19.423], [8.817, 5.716, 12.96], [1.239, 6.865, 19.175], [3.027, 5.05, 21.66], [0.516, 3.262, 23.039], [2.686, 2.751, 16.967], [8.386, 8.417, 22.005], [9.9, 1.297, 23.327], [3.626, 8.779, 17.762], [2.274, 4.901, 19.242], [4.632, 1.255, 19.923], [7.383, 10.21, 22.003], [3.884, 4.83, 17.449], [9.92, 5.088, 23.38], [5.395, 9.1, 18.707], [5.4, 8.265, 21.222], [10.045, 5.027, 19.786], [3.028, 7.972, 19.721], [3.946, 6.641, 22.72], [4.311, 10.398, 21.907], [5.167, 2.375, 12.576], [7.914, 8.376, 14.06], [8.61, 5.056, 18.059], [7.486, 6.604, 18.322], [1.964, 1.77, 19.664], [0.692, 10.147, 22.933], [4.601, 8.576, 15.941], [1.422, 3.709, 11.435], [7.616, 8.872, 19.937], [8.604, 0.733, 15.984], [7.563, 5.553, 15.63], [3.838, 1.769, 14.988], [9.248, 0.998, 12.69], [3.779, 5.121, 13.608], [9.538, 9.435, 13.088], [8.794, 8.073, 18.584], [1.601, 7.406, 11.355], [6.439, 10.247, 16.518], [1.989, 7.646, 17.444], [7.77, 3.375, 17.149], [4.774, 4.29, 15.685], [0.804, 7.056, 15.774], [0.071, 5.041, 14.782], [7.667, 2.95, 11.733], [8.369, 3.032, 14.259]]}, "notes_on_the_results": {"known_limit": "Where our DFT code holds a lanthanide's 4f shell in the core, it uses pslibrary's PAW files with an added f projector. That projector was set by agreement with VASP, so a repeat in VASP isn't wholly independent. "}, "run_times": ["melt and quench of 2 cells with the learned potential PET-MAD, 64 runs (163 atoms): 2,876 to 5,284 s each on 4 vCPUs (AMD EPYC, Intel Xeon).", "r²SCAN relaxation in our DFT code, 128 runs (163 atoms): 132 to 1,214 s each on 16 vCPUs (AMD EPYC, Intel Xeon).", "HSE06 single point in our DFT code, 4 runs (163 atoms): 536 to 1,090 s each on 16 vCPUs (AMD EPYC, Intel Xeon)."]}